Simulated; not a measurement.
{"material": "Pm-3m YPd₃(100) on I4/mmm SrGa₄(112)", "family": "joints between two conductors", "design": {"substrate": "SrGa4", "film": "YPd3", "fit": 1}, "method": "One abrupt interface between two stoichiometric slabs in vacuum, at 0 K, with the film strained to the substrate. Indices are on the axes of each space group's standard setting. Each crystal was relaxed beforehand in r²SCAN+rVV10 in VASP. The learned potential PET-MAD ranked its faces and endings, and with D3 chose the arrangement, and but for magnetic metals and some other magnets set the film's thinning and inner displacements and each slab's far face, which DFT holds as they are. r²SCAN+rVV10 in our DFT code (PAW, 480 eV, dipole correction) relaxed up to 6 Å on each side of the interface, and the same atoms of each slab alone, for up to three pairs of endings. The values are those of the pair with the highest work of separation less the cost of its two cuts, which is the potential's less what the bare slabs gain in DFT.", "check_against_measurements": {"summary": "The works were compared with published values for 30 pairs. The 6 pairs of solid elements, whose values rest on estimated surface energies, were 0.27 J/m² off (root mean square), but the 24 of a metal on a carbide, nitride or boride, mostly measured as liquid drops and then raised by 28% (the median by which the solid metals' calculated surface energies exceed their liquids' measured surface tensions), were 1.3 J/m² too high on average, and their differences hardly beat predicting none (1.15 against 1.26 J/m²). The work functions of 41 faces, nearly all of elements, were 0.31 eV off, and 0.11 eV too low on average. Works between other compounds, and the distance, are unchecked. About a fifth of the library was added after this comparison: most of its magnets, ordered alloys and semimetals, every crystal of over 24 atoms, and those with Pr, Nd or a noble gas.", "properties": {"work of separation": {"bar": "missed, with an error in a change of 1.18 J/m², against a bar of 0.45 and 1.44 for predicting no change", "least_change_taken_as_resolved": "1.45 J/m²"}, "contact potential": {"bar": "missed, with an error in a change of 0.41 eV, against a bar of 0.30 and 0.82 for predicting no change", "least_change_taken_as_resolved": "0.45 eV"}}}, "warnings": ["Nothing tests how far the two crystals would react in time, or whether this interface could be grown. Other faces, endings or oxygen contents can give very different values."], "substrate": {"formula": "SrGa4", "space_group": "I4/mmm", "lattice_lengths_A": [4.405, 4.405, 10.643], "face": "(112)", "cells_in_the_ending": 1, "outer_planes_before_relaxing": "Ga, SrGa₂ at 0.6 Å, Ga at 1.3 Å, Ga at 2.7 Å", "on_the_relaxed_bare_face": "each element's outermost atom lies at a depth of 0.0 Å for Ga and 0.4 Å for Sr", "bare_work_function_eV": 3.83}, "film": {"formula": "YPd3", "space_group": "Pm-3m", "lattice_lengths_A": [4.083, 4.083, 4.083], "face": "(100)", "cells_in_the_ending": 1, "outer_planes_before_relaxing": "Pd₂, YPd at 2.0 Å", "on_the_relaxed_bare_face": "each element's outermost atom lies at a depth of 0.0 Å for Pd and 2.1 Å for Y", "note": "The lattice lengths are the unstrained crystal's, and the bare levels the strained film's.", "bare_work_function_eV": 4.89}, "fit": "5 cells of YPd₃(100) on 2 of SrGa₄(112), with [02-1] along [1-31], in 76.8 Å² and 110 atoms; the film is strained by −3.5% and −4.5% in the plane and +4.0% along its normal", "values": {"work_of_separation_J_per_m2": 2.92, "shortest_distance_across_A": 2.46, "contact_potential_eV": 1.06}, "standard_errors": {}, "definitions": {"work_of_separation_J_per_m2": "The energy to part the interface into two relaxed slabs, with the film still strained.", "shortest_distance_across_A": "The shortest distance between an atom of the substrate and one of the film.", "contact_potential_eV": "The film's work function less the substrate's, on the bare faces that join."}, "search": ["the learned potential PET-MAD, with D3's dispersion, relaxed 32 placings of 2 pairs of endings, and has a work of separation of 3.00 J/m² for this one", "SrGa₄ ends, before relaxing and in one cell of its face, in Ga, SrGa₂ at 0.6 Å, Ga at 1.3 Å, Ga at 2.7 Å", "YPd₃ ends, before relaxing and in one cell of its face, in Pd₂, YPd at 2.0 Å"], "other_endings": ["in the same DFT with YPd₃ ending in YPd, Pd₂ at 2.0 Å, which ranks 0.95 J/m² behind: contact potential +0.01 eV and work of separation 1.98 J/m², with a bare work function of 3.84 eV for YPd₃ and Pd–Ga nearest across (its joined cell's furthest atom, of Ga, moved 0.56 Å)"], "bonding": "shortest distance across 2.46 Å (Pd–Ga, the film's atom first); contacts within 1.17 times their covalent radii and 0.7 Å of both atoms' shortest: Pd–Ga 28.6 per nm² at 2.46–2.82 Å, Pd–Sr 7.8 per nm² at 2.91–3.19 Å", "structure": {"cell_A": [[6.166, 6.23, 0.0], [-6.166, 6.23, 0.0], [0.0, 0.0, 38.4]], "symbols": "Ga Sr Ga Ga Ga Ga Sr Ga Ga Ga Ga Sr Ga Ga Ga Ga Sr Ga Ga Ga Ga Sr Ga Ga Ga Ga Sr Ga Ga Ga Ga Sr Ga Ga Ga Ga Sr Ga Ga Ga Ga Sr Ga Ga Ga Ga Sr Ga Ga Ga Y Pd Pd Pd Y Pd Pd Pd Y Pd Pd Pd Y Pd Pd Pd Y Pd Pd Pd Y Pd Pd Pd Y Pd Pd Pd Y Pd Pd Pd Y Pd Pd Pd Y Pd Pd Pd Y Pd Pd Pd Y Pd Pd Pd Y Pd Pd Pd Y Pd Pd Pd Y Pd Pd Pd", "substrate_atoms": 50, "positions_from_the_learned_potential_A": [[1.33, 3.11, 7.12], [0.04, 6.23, 7.5], [3.11, 4.88, 7.52], [-3.06, 7.58, 7.53], [-1.16, 9.35, 7.89], [-3.62, 6.23, 9.75], [1.43, 3.11, 10.35], [-1.66, 7.87, 10.18], [4.5, 4.59, 10.18], [-5.89, 6.23, 10.85], [-2.07, 9.34, 12.33], [-3.15, 6.23, 12.96], [-0.06, 10.9, 12.96], [-0.06, 7.79, 12.96], [1.94, 3.12, 13.59], [-0.5, 6.22, 14.99], [-1.6, 9.34, 15.71], [1.53, 1.56, 15.62], [1.55, 4.68, 15.62], [-2.66, 6.28, 16.34], [1.27, 3.11, 17.72], [-6.04, 6.23, 18.13], [3.25, 4.82, 18.45], [-3.11, 7.73, 18.78], [-0.91, 9.25, 18.96], [1.33, 9.34, 7.12], [-6.13, 6.23, 7.5], [-3.06, 4.88, 7.52], [3.11, 7.58, 7.53], [-1.16, 3.12, 7.89], [2.54, 6.23, 9.75], [1.43, 9.34, 10.35], [4.5, 7.87, 10.18], [-1.66, 4.59, 10.18], [0.28, 6.23, 10.85], [-2.07, 3.12, 12.33], [3.02, 6.23, 12.96], [-0.06, 4.67, 12.96], [-0.06, 1.56, 12.96], [1.94, 9.34, 13.59], [5.68, 6.22, 14.99], [-1.59, 3.11, 15.72], [1.53, 7.77, 15.6], [-4.62, 4.68, 15.62], [3.52, 6.26, 16.32], [1.24, 9.31, 17.66], [0.11, 6.21, 18.1], [-2.99, 4.75, 18.42], [3.06, 7.7, 18.7], [-0.9, 3.01, 18.97], [1.65, 4.12, 31.28], [-3.28, 7.86, 30.97], [-2.66, 9.73, 29.04], [1.04, 2.25, 29.03], [1.66, 4.12, 26.9], [-3.28, 7.86, 26.9], [-2.66, 9.73, 24.79], [1.03, 2.25, 24.8], [1.64, 4.11, 22.7], [-3.29, 7.86, 22.68], [3.45, 3.51, 20.58], [1.06, 2.24, 20.39], [-0.81, 9.11, 31.28], [0.42, 6.61, 30.97], [1.04, 8.48, 29.04], [-1.43, 7.23, 29.03], [-0.81, 9.1, 26.9], [0.42, 6.61, 26.9], [1.04, 8.48, 24.79], [-1.43, 7.24, 24.79], [-0.8, 9.1, 22.67], [0.44, 6.63, 22.66], [1.1, 8.49, 20.31], [-1.38, 7.25, 20.56], [-5.75, 6.61, 31.28], [1.65, 10.35, 30.97], [-3.9, 5.99, 29.04], [-0.2, 10.97, 29.03], [-5.74, 6.61, 26.9], [1.65, 10.35, 26.9], [-3.9, 5.99, 24.8], [-0.2, 10.97, 24.79], [-5.73, 6.64, 22.68], [1.66, 10.36, 22.69], [-3.86, 5.98, 20.46], [-0.17, 10.97, 20.64], [-2.05, 5.37, 31.28], [-0.81, 2.87, 30.97], [-0.2, 4.74, 29.04], [-2.66, 3.49, 29.03], [-2.04, 5.36, 26.9], [-0.81, 2.87, 26.9], [-0.2, 4.75, 24.79], [-2.66, 3.49, 24.79], [-2.05, 5.37, 22.71], [-0.82, 2.85, 22.69], [-0.2, 4.75, 20.66], [-2.7, 3.52, 20.59], [2.88, 7.86, 31.28], [4.12, 5.37, 30.97], [4.74, 7.23, 29.04], [2.27, 5.99, 29.03], [2.89, 7.86, 26.9], [4.12, 5.37, 26.9], [4.74, 7.23, 24.79], [2.27, 5.99, 24.79], [2.87, 7.84, 22.67], [4.12, 5.37, 22.69], [4.72, 7.21, 20.55], [2.23, 5.98, 20.45]], "relaxed_positions_A": [[1.33, 3.11, 7.12], [0.04, 6.23, 7.5], [3.11, 4.88, 7.52], [-3.06, 7.58, 7.53], [-1.16, 9.35, 7.89], [-3.62, 6.23, 9.75], [1.43, 3.11, 10.35], [-1.66, 7.87, 10.18], [4.5, 4.59, 10.18], [-5.89, 6.23, 10.85], [-2.07, 9.34, 12.33], [-3.15, 6.23, 12.96], [-0.06, 10.9, 12.96], [-0.06, 7.79, 12.96], [1.94, 3.12, 13.59], [-0.51, 6.22, 15.0], [-1.62, 9.35, 15.71], [1.53, 1.56, 15.62], [1.54, 4.68, 15.62], [-2.67, 6.31, 16.41], [1.28, 3.11, 17.74], [-6.04, 6.21, 18.17], [3.25, 4.81, 18.48], [-3.1, 7.68, 18.81], [-0.89, 9.21, 19.0], [1.33, 9.34, 7.12], [-6.13, 6.23, 7.5], [-3.06, 4.88, 7.52], [3.11, 7.58, 7.53], [-1.16, 3.12, 7.89], [2.54, 6.23, 9.75], [1.43, 9.34, 10.35], [4.5, 7.87, 10.18], [-1.66, 4.59, 10.18], [0.28, 6.23, 10.85], [-2.07, 3.12, 12.33], [3.02, 6.23, 12.96], [-0.06, 4.67, 12.96], [-0.06, 1.56, 12.96], [1.94, 9.34, 13.59], [5.68, 6.24, 15.01], [-1.61, 3.12, 15.71], [1.53, 7.73, 15.58], [-4.63, 4.69, 15.65], [3.51, 6.25, 16.37], [1.25, 9.27, 17.65], [0.09, 6.19, 18.13], [-2.99, 4.7, 18.44], [3.04, 7.69, 18.75], [-0.9, 3.01, 19.01], [1.65, 4.11, 31.29], [-3.28, 7.84, 30.99], [-2.66, 9.71, 29.05], [1.04, 2.23, 29.05], [1.66, 4.1, 26.91], [-3.28, 7.84, 26.91], [-2.66, 9.71, 24.8], [1.04, 2.23, 24.8], [1.64, 4.1, 22.74], [-3.29, 7.84, 22.65], [3.44, 3.48, 20.58], [1.07, 2.21, 20.38], [-0.81, 9.09, 31.29], [0.42, 6.59, 30.99], [1.04, 8.46, 29.05], [-1.43, 7.22, 29.05], [-0.81, 9.09, 26.91], [0.42, 6.6, 26.91], [1.04, 8.46, 24.8], [-1.43, 7.22, 24.8], [-0.79, 9.09, 22.71], [0.44, 6.62, 22.66], [1.12, 8.48, 20.3], [-1.37, 7.22, 20.59], [-5.75, 6.6, 31.29], [1.65, 10.33, 30.99], [-3.9, 5.97, 29.05], [-0.2, 10.95, 29.05], [-5.74, 6.59, 26.91], [1.66, 10.33, 26.91], [-3.9, 5.97, 24.8], [-0.19, 10.96, 24.8], [-5.73, 6.61, 22.72], [1.66, 10.33, 22.68], [-3.86, 5.94, 20.48], [-0.19, 10.96, 20.65], [-2.05, 5.35, 31.29], [-0.81, 2.86, 30.99], [-0.2, 4.73, 29.05], [-2.66, 3.48, 29.05], [-2.04, 5.35, 26.91], [-0.81, 2.86, 26.91], [-0.19, 4.73, 24.81], [-2.66, 3.47, 24.8], [-2.05, 5.35, 22.75], [-0.81, 2.83, 22.67], [-0.18, 4.74, 20.68], [-2.67, 3.51, 20.63], [2.89, 7.84, 31.29], [4.12, 5.35, 30.99], [4.74, 7.22, 29.05], [2.27, 5.97, 29.05], [2.89, 7.84, 26.91], [4.12, 5.35, 26.91], [4.74, 7.21, 24.79], [2.27, 5.97, 24.8], [2.88, 7.82, 22.7], [4.11, 5.35, 22.66], [4.72, 7.19, 20.55], [2.24, 5.95, 20.48]], "largest_force_eV_per_A": 0.013}, "run_times": ["structure search with the learned potential PET-MAD and D3 (110 atoms): 164 s on 16 vCPUs (Intel Xeon).", "r²SCAN+rVV10 relaxation of a slab in our DFT code, 5 runs (50 to 110 atoms): 40 to 257 s each on 16 vCPUs (AMD EPYC).", "r²SCAN+rVV10 single point of a slab in our DFT code, 5 runs (50 to 110 atoms): 25 to 347 s each on 16 vCPUs (AMD EPYC)."]}